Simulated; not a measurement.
{"material": "amorphous Zr₀.₈Ta₀.₂O₂.₁ on monolayer WS₂", "family": "amorphous insulators on monolayer channels", "design": {"channel": "WS2", "host": "Zr", "guest": "Ta", "share": 0.2, "nitrogen": 0}, "what": "one periodic stack of amorphous Zr₀.₈Ta₀.₂O₂.₁ and monolayer WS₂, with two interfaces", "formula": "Ta8W12Zr32H8O88S24", "method": "A stack is periodic, with one perfect trigonal prismatic sheet of 12 formula units between the two faces of a film of the insulator. The film was melted and quenched alone by the learned potential PET-MAD, with every mass set to 25 u, and four hydrogens on each face, which extra anions balance (two H₂O in an oxide). Restraints kept it within 21 Å, the anions apart, and each hydrogen on an anion near its face. That potential, with D3's dispersion, laid the sheet on the film and set the stack's height. Then r²SCAN+rVV10 relaxed its atoms for up to about eight steps at Γ, and r²SCAN at one other k-point lined up the sheet and the film's middle by the potentials at their atoms. The insulator's edges are medians over 6 cells of the glass alone, which PET-MAD quenched and r²SCAN relaxed. They are from PBE0 with 1/ε∞ of exact exchange, in one snapshot of PET-MAD's zero-point and 300 K vibrations. The sheet is cut from the 2H crystal, as r²SCAN+rVV10 relaxes that. Its edges are the free sheet's in HSE06, each moved as spin–orbit coupling moves r²SCAN's. The code is our DFT code, but for the crystal, the spin–orbit shifts and the glass's ε∞, which are VASP's.", "check_against_measurements": {"summary": "This method failed its check, against 20 barriers for holes by photoemission on MoS₂ and WS₂ of one or more layers. A change of insulator was 1.31 eV off (root mean square), where 0.5 was allowed and predicting no change gives 1.28. The values were 1.0 eV off, and the worst, one each of TiO₂ and ZnO, 2.5 eV. Three changes of channel on silica were 0.95 eV off, against 0.57. Six conduction edges by internal photoemission were from 0.4 eV too low to 1.4 eV too high. These figures are from before hydrogen was tethered to the anions in the melt. The channel's gap, which the barrier for electrons subtracts, is unchecked, as are the density, the permittivity and the bonds.", "properties": {}}, "caveats": ["The barriers rest on the dipoles of the film's faces, which the potential and the assumed amount of hydrogen set, and the standard errors leave that out. The potential feels no long-range field, and nothing keeps a film unpolarised. So a stack's barriers are for the film's middle, between faces whose own can differ by 2 eV. An insulator that is grown on a sheet may meet it quite differently, and its screening of the sheet's gap isn't included.", "A stack has a gap if r²SCAN gives it over 0.3 eV at its one k-point. The others are averaged in, and the mean is unsound if they are the majority.", "By our own rule, a cell is partly crystallised if its cations' strongest Bragg peak is over half a perfect crystal's. Glassy ones have 0.15 to 0.4 of it, and some lie between.", "The hybrid's gaps of these glasses can miss those of real films by about 2 eV either way. Silica's is 9.9 eV against a measured 8.9 (Afanas'ev and Stesmans, 2000).", "The quick quench leaves defects in some films, such as molecules of water, or silicon with under four anions."], "against_photoemission": "This very pair wasn't compared. In the check's ZrO₂ on monolayer WS₂, the barrier for holes is 0.57 eV below one group's measured value. This design may miss by another amount.", "this_stack": {"electron_barrier_ev": 1.49, "hole_barrier_ev": 1.969, "r2scan_gap_at_one_k_point_ev": 2.401}, "mean_of_all_stacks": {"electron_barrier_ev": 1.223, "hole_barrier_ev": 2.236, "percent_with_a_gap": 100.0}, "partly_crystallised": false, "strongest_bragg_peak_of_the_cations": 0.184, "closest_pair_across_without_hydrogen": {"atoms": "S–O", "angstrom": 2.82}, "hydrogens_on_no_anion": 0, "oxygens_with_two_or_more_hydrogens": 0, "quench_ps": 14.1, "structure_from_learned_potential": {"lattice_angstrom": [[10.97, 0.0, 0.0], [-5.485, 9.5, 0.0], [0.0, 0.0, 25.694]], "sites_fractional": [["W", 0.1683, 0.6722, 0.0645], ["S", 0.8332, 0.3405, 0.0032], ["S", 0.8342, 0.338, 0.125], ["W", 0.3337, 0.0057, 0.0638], ["S", 0.9997, 0.6724, 0.0053], ["S", 0.0016, 0.6733, 0.1255], ["W", 0.1686, 0.1726, 0.0627], ["S", 0.8344, 0.8379, 0.0027], ["S", 0.833, 0.8409, 0.1239], ["W", 0.3349, 0.5065, 0.0637], ["S", 0.0011, 0.173, 0.002], ["S", 0.0021, 0.1736, 0.1218], ["W", 0.5012, 0.8394, 0.0633], ["S", 0.1681, 0.5067, 0.003], ["S", 0.1678, 0.5053, 0.1245], ["W", 0.5008, 0.3392, 0.0644], ["S", 0.1667, 0.0041, 0.0028], ["S", 0.1675, 0.0076, 0.1243], ["W", 0.6671, 0.6725, 0.0639], ["S", 0.336, 0.3403, 0.0028], ["S", 0.333, 0.3389, 0.1242], ["W", 0.8332, 0.0055, 0.0626], ["S", 0.5015, 0.6723, 0.0026], ["S", 0.501, 0.6734, 0.1243], ["W", 0.6674, 0.1723, 0.0637], ["S", 0.3329, 0.8385, 0.003], ["S", 0.3353, 0.8396, 0.1244], ["W", 0.8329, 0.5046, 0.0652], ["S", 0.5004, 0.1729, 0.0033], ["S", 0.5003, 0.1719, 0.1247], ["W", 0.0006, 0.8405, 0.0646], ["S", 0.6672, 0.505, 0.004], ["S", 0.6667, 0.5068, 0.1254], ["W", 0.0003, 0.3404, 0.0631], ["S", 0.667, 0.0063, 0.0022], ["S", 0.6685, 0.0057, 0.124], ["O", 0.4554, 0.7038, 0.8445], ["O", 0.8328, 0.5893, 0.8984], ["Zr", 0.3647, 0.3037, 0.6234], ["O", 0.0987, 0.5565, 0.2577], ["O", 0.7345, 0.7552, 0.8387], ["O", 0.9177, 0.6252, 0.481], ["O", 0.1546, 0.204, 0.6375], ["Zr", 0.4995, 0.0401, 0.7828], ["O", 0.9199, 0.0214, 0.3317], ["O", 0.5182, 0.7387, 0.5505], ["Zr", 0.917, 0.9179, 0.8036], ["O", 0.254, 0.9219, 0.2373], ["O", 0.4925, 0.215, 0.6224], ["O", 0.1135, 0.6348, 0.8956], ["O", 0.3968, 0.6109, 0.7309], ["O", 0.5689, 0.4916, 0.3471], ["O", 0.1457, 0.1799, 0.3885], ["Zr", 0.8772, 0.2081, 0.8148], ["O", 0.0515, 0.9541, 0.7372], ["O", 0.4703, 0.9525, 0.5483], ["O", 0.3132, 0.4588, 0.3378], ["O", 0.4555, 0.9232, 0.6436], ["O", 0.71, 0.7669, 0.272], ["O", 0.6744, 0.3234, 0.3584], ["O", 0.1993, 0.8078, 0.4931], ["Ta", 0.926, 0.0203, 0.5025], ["Zr", 0.1333, 0.3864, 0.5242], ["O", 0.7474, 0.3076, 0.5742], ["Ta", 0.6979, 0.7619, 0.4336], ["O", 0.7503, 0.1191, 0.636], ["Zr", 0.2765, 0.1262, 0.7375], ["Zr", 0.2621, 0.6628, 0.8412], ["O", 0.1959, 0.2196, 0.7801], ["O", 0.6149, 0.8179, 0.6547], ["O", 0.5138, 0.8732, 0.7474], ["Zr", 0.3951, 0.7953, 0.4938], ["O", 0.9728, 0.4311, 0.5004], ["O", 0.3186, 0.0999, 0.539], ["Zr", 0.2978, 0.9801, 0.3175], ["O", 0.3367, 0.1798, 0.3092], ["O", 0.1574, 0.3928, 0.7062], ["Zr", 0.7069, 0.0042, 0.7052], ["Zr", 0.3605, 0.3085, 0.364], ["O", 0.1344, 0.8426, 0.6], ["O", 0.6862, 0.4402, 0.682], ["Ta", 0.7983, 0.4371, 0.5211], ["Ta", 0.6122, 0.1859, 0.4092], ["O", 0.2524, 0.0553, 0.6614], ["Zr", 0.1772, 0.5491, 0.338], ["O", 0.5215, 0.5211, 0.6219], ["O", 0.397, 0.7124, 0.3146], ["O", 0.3787, 0.8963, 0.8469], ["O", 0.5626, 0.5839, 0.4595], ["Zr", 0.0338, 0.9721, 0.6391], ["O", 0.9625, 0.8245, 0.2201], ["Zr", 0.5249, 0.5575, 0.5375], ["Ta", 0.2782, 0.4134, 0.7614], ["O", 0.426, 0.2156, 0.4217], ["O", 0.7817, 0.0278, 0.5373], ["O", 0.0265, 0.0018, 0.561], ["O", 0.6717, 0.641, 0.7289], ["O", 0.5684, 0.8374, 0.451], ["O", 0.0668, 0.9502, 0.4699], ["O", 0.8607, 0.9753, 0.4298], ["Zr", 0.0849, 0.5994, 0.4499], ["Zr", 0.377, 0.7261, 0.6719], ["O", 0.9811, 0.7704, 0.8155], ["Zr", 0.6926, 0.273, 0.6493], ["Zr", 0.0501, 0.7253, 0.261], ["O", 0.0345, 0.3256, 0.588], ["O", 0.9041, 0.0307, 0.6685], ["O", 0.9546, 0.6894, 0.6841], ["O", 0.9187, 0.3896, 0.8495], ["O", 0.6796, 0.511, 0.5452], ["Zr", 0.7884, 0.5366, 0.3558], ["O", 0.62, 0.1398, 0.7163], ["O", 0.4732, 0.4863, 0.7948], ["Ta", 0.8932, 0.9095, 0.2677], ["O", 0.199, 0.7215, 0.6976], ["O", 0.459, 0.9974, 0.4454], ["O", 0.2252, 0.621, 0.6165], ["Zr", 0.5162, 0.6148, 0.303], ["Zr", 0.0002, 0.2535, 0.6603], ["O", 0.2862, 0.9513, 0.7602], ["Zr", 0.0899, 0.7842, 0.7459], ["O", 0.0455, 0.8885, 0.3098], ["O", 0.2102, 0.9603, 0.3895], ["Ta", 0.9244, 0.5627, 0.8398], ["O", 0.0982, 0.6354, 0.7942], ["O", 0.8328, 0.7333, 0.3926], ["O", 0.8595, 0.7835, 0.6093], ["O", 0.7603, 0.9042, 0.7617], ["O", 0.8569, 0.5866, 0.2868], ["Zr", 0.9831, 0.2318, 0.3832], ["O", 0.39, 0.3355, 0.705], ["O", 0.7697, 0.4855, 0.7959], ["Zr", 0.3442, 0.9983, 0.5985], ["Zr", 0.2932, 0.0332, 0.4639], ["O", 0.1087, 0.4345, 0.4126], ["O", 0.9476, 0.5934, 0.5773], ["O", 0.6871, 0.3155, 0.4668], ["Ta", 0.0507, 0.6096, 0.639], ["O", 0.4908, 0.0242, 0.3459], ["O", 0.0411, 0.2099, 0.4808], ["O", 0.4703, 0.2152, 0.7773], ["O", 0.2542, 0.5896, 0.5022], ["O", 0.6184, 0.7714, 0.3667], ["O", 0.7647, 0.1571, 0.403], ["O", 0.8049, 0.7994, 0.5029], ["O", 0.8857, 0.0449, 0.2249], ["O", 0.2947, 0.714, 0.4113], ["O", 0.6743, 0.1033, 0.825], ["O", 0.2034, 0.4639, 0.8171], ["O", 0.9319, 0.4225, 0.6614], ["Zr", 0.991, 0.7866, 0.5342], ["O", 0.4533, 0.5203, 0.2341], ["Zr", 0.5924, 0.4268, 0.7545], ["O", 0.0237, 0.3427, 0.3216], ["Zr", 0.6219, 0.933, 0.5877], ["O", 0.1884, 0.7584, 0.3196], ["Zr", 0.5702, 0.7183, 0.7825], ["Zr", 0.7179, 0.6334, 0.6549], ["O", 0.3309, 0.3887, 0.5506], ["O", 0.9797, 0.5655, 0.3822], ["O", 0.8833, 0.1945, 0.738], ["O", 0.9464, 0.0839, 0.8427], ["Zr", 0.0191, 0.9533, 0.3844], ["Zr", 0.4785, 0.8437, 0.3765], ["H", 0.3658, 0.4354, 0.2282], ["H", 0.9511, 0.1098, 0.1998], ["H", 0.0309, 0.4601, 0.2494], ["H", 0.3204, 0.9156, 0.2144], ["H", 0.0965, 0.591, 0.9294], ["H", 0.7363, 0.6893, 0.8634], ["H", 0.8817, 0.6378, 0.9298], ["H", 0.4504, 0.9097, 0.8719]]}, "structure_after_r2scan": {"lattice_angstrom": [[10.97, 0.0, 0.0], [-5.485, 9.5, 0.0], [0.0, 0.0, 25.694]], "sites_fractional": [["W", 0.188, 0.7014, 0.0659], ["S", 0.8536, 0.3698, 0.0049], ["S", 0.8542, 0.3679, 0.1272], ["W", 0.3532, 0.0354, 0.0658], ["S", 0.0192, 0.7016, 0.0062], ["S", 0.022, 0.7021, 0.1273], ["W", 0.187, 0.2018, 0.065], ["S", 0.8535, 0.8677, 0.0044], ["S", 0.8531, 0.8707, 0.126], ["W", 0.3548, 0.5358, 0.0659], ["S", 0.0208, 0.2028, 0.0037], ["S", 0.0208, 0.2024, 0.1258], ["W", 0.5214, 0.8688, 0.0652], ["S", 0.1884, 0.5352, 0.0047], ["S", 0.1877, 0.5346, 0.127], ["W", 0.5203, 0.3684, 0.0666], ["S", 0.1866, 0.0346, 0.0045], ["S", 0.1866, 0.0362, 0.1269], ["W", 0.6868, 0.702, 0.0661], ["S", 0.3552, 0.3691, 0.0048], ["S", 0.3521, 0.3674, 0.1265], ["W", 0.8537, 0.0359, 0.0648], ["S", 0.5212, 0.7017, 0.0044], ["S", 0.5207, 0.703, 0.127], ["W", 0.687, 0.2021, 0.0658], ["S", 0.3537, 0.8686, 0.0045], ["S", 0.3552, 0.8686, 0.1263], ["W", 0.8525, 0.5345, 0.0669], ["S", 0.5201, 0.2025, 0.005], ["S", 0.52, 0.2009, 0.1273], ["W", 0.0203, 0.8696, 0.0663], ["S", 0.6856, 0.5343, 0.006], ["S", 0.6866, 0.536, 0.1281], ["W", 0.0208, 0.369, 0.0654], ["S", 0.6869, 0.0362, 0.004], ["S", 0.6879, 0.0352, 0.1264], ["O", 0.4469, 0.6926, 0.8443], ["O", 0.8296, 0.5822, 0.8998], ["Zr", 0.3581, 0.2925, 0.6229], ["O", 0.0869, 0.5498, 0.256], ["O", 0.7278, 0.748, 0.8387], ["O", 0.9131, 0.6151, 0.4798], ["O", 0.1481, 0.1936, 0.6386], ["Zr", 0.4919, 0.0302, 0.7819], ["O", 0.9202, 0.0223, 0.3316], ["O", 0.5123, 0.729, 0.5496], ["Zr", 0.911, 0.9099, 0.8024], ["O", 0.2455, 0.9171, 0.2369], ["O", 0.4868, 0.2042, 0.6214], ["O", 0.1067, 0.6315, 0.8941], ["O", 0.3902, 0.6013, 0.731], ["O", 0.5648, 0.4851, 0.3448], ["O", 0.143, 0.1734, 0.3883], ["Zr", 0.871, 0.1994, 0.8143], ["O", 0.0447, 0.9438, 0.735], ["O", 0.4668, 0.9441, 0.5471], ["O", 0.3114, 0.4537, 0.3372], ["O", 0.4482, 0.9108, 0.6424], ["O", 0.7066, 0.7726, 0.2713], ["O", 0.6699, 0.3165, 0.3575], ["O", 0.1943, 0.7993, 0.4926], ["Ta", 0.9228, 0.0117, 0.5024], ["Zr", 0.1276, 0.3774, 0.5242], ["O", 0.7431, 0.2992, 0.5737], ["Ta", 0.6928, 0.7538, 0.4333], ["O", 0.7425, 0.1086, 0.6354], ["Zr", 0.2689, 0.1163, 0.736], ["Zr", 0.2539, 0.6509, 0.841], ["O", 0.1887, 0.209, 0.7793], ["O", 0.6079, 0.8069, 0.6545], ["O", 0.5065, 0.8626, 0.7465], ["Zr", 0.3896, 0.7859, 0.4927], ["O", 0.9689, 0.4215, 0.4991], ["O", 0.3122, 0.0877, 0.538], ["Zr", 0.2942, 0.9739, 0.3167], ["O", 0.3322, 0.1728, 0.3089], ["O", 0.1518, 0.3848, 0.7053], ["Zr", 0.6999, 0.9946, 0.7047], ["Zr", 0.3586, 0.3034, 0.3634], ["O", 0.1286, 0.8296, 0.6002], ["O", 0.6784, 0.4297, 0.6825], ["Ta", 0.7936, 0.4262, 0.5198], ["Ta", 0.6087, 0.1762, 0.407], ["O", 0.2482, 0.0475, 0.6597], ["Zr", 0.1713, 0.5409, 0.3355], ["O", 0.5187, 0.5104, 0.6207], ["O", 0.3914, 0.7065, 0.3136], ["O", 0.3711, 0.8854, 0.8453], ["O", 0.557, 0.5755, 0.4588], ["Zr", 0.0268, 0.9623, 0.6392], ["O", 0.9564, 0.8215, 0.2193], ["Zr", 0.5185, 0.5471, 0.5368], ["Ta", 0.2706, 0.4028, 0.7609], ["O", 0.422, 0.2064, 0.4207], ["O", 0.7776, 0.0162, 0.5376], ["O", 0.0225, 0.9909, 0.5607], ["O", 0.6646, 0.6308, 0.7298], ["O", 0.5635, 0.829, 0.4504], ["O", 0.0622, 0.942, 0.4691], ["O", 0.8553, 0.9658, 0.4298], ["Zr", 0.0807, 0.5902, 0.4482], ["Zr", 0.3696, 0.7146, 0.6718], ["O", 0.9717, 0.7593, 0.8137], ["Zr", 0.6868, 0.2641, 0.6486], ["Zr", 0.0424, 0.7199, 0.26], ["O", 0.0268, 0.3112, 0.5875], ["O", 0.8961, 0.0203, 0.6678], ["O", 0.9467, 0.6781, 0.6834], ["O", 0.9104, 0.3812, 0.8484], ["O", 0.6705, 0.4961, 0.5412], ["Zr", 0.7842, 0.5298, 0.3553], ["O", 0.6126, 0.1294, 0.7154], ["O", 0.4645, 0.4759, 0.7945], ["Ta", 0.8914, 0.9089, 0.2673], ["O", 0.1914, 0.7098, 0.6972], ["O", 0.4538, 0.9877, 0.4435], ["O", 0.2178, 0.6083, 0.6162], ["Zr", 0.5123, 0.6107, 0.3018], ["Zr", 0.993, 0.2438, 0.6602], ["O", 0.2788, 0.9414, 0.7585], ["Zr", 0.0831, 0.7734, 0.745], ["O", 0.0334, 0.8786, 0.3098], ["O", 0.204, 0.9515, 0.3882], ["Ta", 0.9178, 0.555, 0.8403], ["O", 0.0901, 0.6248, 0.794], ["O", 0.8271, 0.7251, 0.3921], ["O", 0.8527, 0.7736, 0.6094], ["O", 0.7533, 0.8941, 0.761], ["O", 0.8494, 0.5816, 0.2862], ["Zr", 0.9798, 0.2234, 0.3801], ["O", 0.3829, 0.3263, 0.7043], ["O", 0.76, 0.4772, 0.7975], ["Zr", 0.3388, 0.9876, 0.5974], ["Zr", 0.2877, 0.0238, 0.4624], ["O", 0.1033, 0.4274, 0.4096], ["O", 0.94, 0.5828, 0.5762], ["O", 0.6854, 0.3019, 0.4655], ["Ta", 0.0449, 0.6013, 0.6379], ["O", 0.486, 0.0164, 0.3442], ["O", 0.0379, 0.2012, 0.4809], ["O", 0.4615, 0.2043, 0.7766], ["O", 0.2486, 0.5805, 0.5011], ["O", 0.6123, 0.7615, 0.3664], ["O", 0.7594, 0.1456, 0.3991], ["O", 0.8014, 0.7896, 0.5023], ["O", 0.9025, 0.0607, 0.227], ["O", 0.2903, 0.7076, 0.4107], ["O", 0.6676, 0.0929, 0.8234], ["O", 0.1932, 0.452, 0.8162], ["O", 0.9259, 0.4138, 0.6602], ["Zr", 0.9864, 0.7761, 0.5332], ["O", 0.4605, 0.5282, 0.2312], ["Zr", 0.5849, 0.416, 0.7548], ["O", 0.0216, 0.3326, 0.3179], ["Zr", 0.616, 0.9223, 0.5872], ["O", 0.1824, 0.7527, 0.3179], ["Zr", 0.5634, 0.7088, 0.7825], ["Zr", 0.7117, 0.6255, 0.6558], ["O", 0.3238, 0.3788, 0.5509], ["O", 0.977, 0.5592, 0.3804], ["O", 0.8759, 0.185, 0.7373], ["O", 0.9391, 0.0745, 0.8417], ["Zr", 0.0138, 0.9463, 0.3843], ["Zr", 0.4743, 0.8364, 0.3758], ["H", 0.4179, 0.4331, 0.2186], ["H", 0.9482, 0.1565, 0.2397], ["H", 0.0176, 0.4548, 0.2465], ["H", 0.3144, 0.9115, 0.215], ["H", 0.0978, 0.6233, 0.9314], ["H", 0.7312, 0.682, 0.8628], ["H", 0.8773, 0.6361, 0.9303], ["H", 0.4443, 0.8992, 0.8698]]}, "definitions": "The barrier for holes is the channel's valence edge less the insulator's, and that for electrons is the insulator's conduction edge less the channel's. By our own rule, the glass's valence edge passes over one filled level for every 20 anions, which in oxides usually puts it 0.2 to 0.7 eV under the highest, and with nitrogen can put it further. Its conduction edge passes over up to as many empty levels that are spread over fewer than ten atoms.", "run_times": ["r²SCAN and HSE06 on the channel in our DFT code, 2 runs (3 to 12 atoms): 22 to 28 s each on 16 vCPUs (AMD EPYC, Intel Xeon).", "melt, quench and vibrations of the glass with PET-MAD, 6 runs (93 atoms): 1,764 to 1,951 s each on 4 vCPUs (AMD EPYC).", "r²SCAN relaxation of the glass in our DFT code, 6 runs (93 atoms): 109 to 373 s each on 16 vCPUs (AMD EPYC, Intel Xeon).", "levels of the glass in our DFT code, once with HSE06 and twice with dielectric-dependent PBE0, 6 runs (93 atoms): 173 to 375 s each on 16 vCPUs (AMD EPYC).", "melt and quench of the film with PET-MAD, 16 runs (136 atoms): 1,076 to 2,406 s each on 4 vCPUs (AMD EPYC, Intel Xeon).", "relaxation of the sheet on the film with PET-MAD and D3, 16 runs (172 atoms): 397 to 988 s each on 4 vCPUs (AMD EPYC).", "r²SCAN+rVV10 relaxation of the stack in our DFT code, 16 runs (172 atoms): 67 to 182 s each on 16 vCPUs (AMD EPYC, Intel Xeon)."]}